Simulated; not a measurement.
{"formula": "CsCdBr3", "space_group": "P6_3/mmc", "property": "point defect", "of": {"defect": "Cs vacancy"}, "method": {"name": "HSE06 supercell at one k-point, with the atoms held where r²SCAN+rVV10 left them after a search in PBEsol, and corrected for its size", "program": "VASP 6.6.1, with our DFT code for the band gap and the permittivities, and pydefect 0.10.1 for the correction", "known_error": "This sort of defect wasn't checked systematically, but donors' levels deeper than 0.1 eV were 0.3 eV from measured ones on average, and anion vacancies' 0.5 eV; it binds localised holes less deeply than our study in r²SCAN, by up to 2 eV in the widest gaps."}, "notes": ["Charges from +1 to −1 were calculated, in a supercell of 50 atoms whose images lie 10.1 Å apart. There, at one mean-value k-point, away from Γ, VASP relaxed eight defect structures with PBEsol, and then, with r²SCAN+rVV10, the best at each charge that the defect held. A relaxation stops, often at its first step in the second functional, once it is predicted to gain under 4 meV more in the first or 8 meV in the second, and that gain is counted. One that runs out of steps may have up to 50 meV left. The size correction (after Kumagai and Oba) uses a static permittivity of 6.8 to 10.9 by axis.", "Only the nearest neighbours are listed, so longer bonds may be left out.", "The remaining notes are on the crystal's structure and ground state.", "The gap of a halide in r²SCAN+rVV10 is typically 25 to 35% too narrow, by our tests."], "caution": "Some of these results are doubtful; see the notes after them.", "values": {"host_band_gap_eV": 4.12, "stable_charges": null, "transition_levels": [{"charges": "+1/-1", "above_valence_band_eV": null, "below_conduction_band_eV": null}]}, "structure": {"cell": {"a": 7.637, "c": 6.656}, "sites": [["Cs", "2c", "1/3", "2/3", 0.25], ["Cd", "2a", 0, 0, 0], ["Br", "6h", 0.8321, 0.6642, 0.25]], "relaxed_in": "r²SCAN+rVV10", "starting_structure": "a measured one from the Crystallography Open Database"}, "ground_state": {"method": "r²SCAN+rVV10", "program": "our DFT code", "energy_above_hull_meV_per_atom": 0, "magnetic_order": "none"}, "notes_on_the_results": {"notes": ["VASP then ran HSE06 on three of the defect's structures and on the perfect cell, with the atoms held. Those are the states that were stable in r²SCAN or might become so, and the hybrid hasn't tested any other charge. The valence-band top is the perfect cell's highest level, moved by r²SCAN's step from its k-point to the true top, and the gap of 4.1 eV is HSE06's by our DFT code.", "As the Fermi level rises through the gap, the defect's charge seems to go from +1 to −1. (+1/−1) isn't settled: at a charge of 0, the study in r²SCAN, with self-interaction taken out, traps its hole, and the hybrid binds it less than that study does, and by under 0.6 eV if at all, on a structure from that study. Whatever that state's energy, the charges +1 and −1 cross 0.72 eV above the valence-band top and 3.40 eV below the conduction-band bottom, so the acceptor level is at least that deep. The charge of +1 may not be stable at all, since the state at a charge of 0 may lie lower.", "Counting from the valence-band top, the study from r²SCAN+rVV10's energies, in the same gap, has (+1/0) unsettled at 0.32 eV; (0/−1) at 0.84 eV. That study's energy at a charge of 0 isn't plain r²SCAN's, whose self-interaction tends to spread a carrier. The trapped hole's energy is taken from its orbital, as calculated in the same structure without that carrier.", "At a charge of −1, its 12 nearest Br (at first 3.82 to 3.98 Å away) move about 0.05 Å outwards. At a charge of +1, one Br atom nearby moves 2.0 Å towards the site, and then has 2 Br at 2.47 to 2.74 Å, while one other Br atom moves 1.3 Å towards the site.", "With self-interaction taken out, the study in r²SCAN traps a hole 0.84 eV from the valence-band top, at a charge of 0. Methods can differ by half an eV or more on such a carrier, even on one structure.", "These further numbers aren't settled. A state at a charge of 0 isn't counted, since a carrier is bound less than in r²SCAN with its self-interaction taken out. If it is counted, then by HSE06's own states, at +1, 0 and −1, the metastable (0/−1) lies 0.33 eV above the valence-band top.", "The study in r²SCAN has these doubts, which the hybrid hasn't tested. With the Fermi level at the conduction-band bottom, Cd on Cs's site and a distant vacancy of Cd together cost 1.0 eV less, so there this vacancy may turn into such a pair.", "HSE06 often makes so wide a gap too narrow, by a few tenths of an eV or, in the widest, by over 2 eV, so levels may lie further from one edge or both than is given, and one just inside the true gap may be missed.", "The remaining notes are on the crystal's structure and ground state.", "The crystal's relaxation began in space group P6_3mc with 10 atoms in the primitive cell, and ended within 0.03 Å of the higher symmetry of space group P6_3/mmc."]}, "run_times": {"this_property": ["Our DFT code, r²SCAN single point, 2 runs (10 atoms): 8 s (36 k-points) and 14 s (150 k-points) on 4 vCPUs (AMD EPYC).", "Our DFT code, r²SCAN single point with band energies, 2 runs (10 atoms, 36 k-points): 10 s (bands at 8 k-points) and 17 s (bands at 40 k-points) on 4 vCPUs (AMD EPYC).", "Our DFT code, HSE06 single point with band energies (10 atoms, 3×3×3 k-mesh, bands at 1 k-point): 64 s on 16 vCPUs (Intel Xeon).", "Our DFT code, r²SCAN single point with band energies (10 atoms, 80 k-points, bands at 4 k-points): 14 s on 4 vCPUs (Intel Xeon 6975P-C).", "Our DFT code, r²SCAN DFPT Γ-point phonons, permittivity and Born charges with their ground state (10 atoms, 36 k-points, further k-points of its own for the field's response): 2.8 min on 4 vCPUs (Intel Xeon Platinum 8175M).", "pydefect, finite-size charge corrections, 16 runs: 2 to 5 s each on 4 vCPUs (AMD EPYC), summing to 45 s.", "Its runs, timed or not, include those on the perfect crystal, and the semilocal search for the defect's structures."]}}